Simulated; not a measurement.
{"formula": "CaAuO2", "space_group": "C2/m", "property": "electronic permittivity and Born charges", "method": {"name": "HSE06 perturbation theory, with the ions held, on the structure from r²SCAN", "program": "dft", "known_error": "In our tests of HSE06 on 19 crystals without moments, the electronic permittivity was typically 2% from the measured one, and at worst 35% too low."}, "notes": ["The indices and the reflectance, at normal incidence, hold well below the gap and above the vibrations, and the polarisability is by Clausius and Mossotti's relation. A single permittivity is a mean over directions, and the single index and the reflectance follow from the mean electronic permittivity. The principal indices are listed lowest first, and the birefringence is their spread.", "Tensors have x along a and y in the plane of a and b, and a Born tensor is that of the atom at its site's listed position, with a row for each direction of the field. An element's sites are numbered in the structure's order.", "The structure's stability wasn't tested in HSE06.", "The values leave out spin–orbit coupling.", "The remaining notes are on the crystal's structure and ground state.", "In our tests on compounds of Rh, Ir, Pd, Pt or Au with oxygen or a halogen, the gap in r²SCAN was typically 30 to 50% narrower than HSE06's, which may itself be too wide."], "structure": {"cell": {"a": 6.838, "b": 9.552, "c": 3.443, "beta": 89.82}, "sites": [["Ca", "4e", 0.25, 0.25, 0], ["Au", "2c", 0, 0, 0.5], ["Au", "2d", 0, 0.5, 0.5], ["O", "4h", 0, 0.213, 0.5], ["O", "4i", 0.2497, 0, 0.8154]], "relaxed_in": "r²SCAN", "starting_structure": "a calculated one from the Alexandria database"}, "values": {"electronic_permittivity": 5.96, "refractive_index": 2.44, "principal_refractive_indices": [2.085, 2.535, 2.664], "birefringence": 0.58, "reflectance_below_the_gap": 0.175, "electronic_polarisability_Å3_per_formula_unit": 8.36, "electronic_permittivity_tensor": [[6.09, 0, 0.76], [0, 7.1, 0], [0.76, 0, 4.68]], "born_charges_e": [{"site": "Ca", "mean": 2.67, "tensor": [[2.41, 0.2, 0.04], [0.52, 2.97, 0.07], [0.02, 0.25, 2.63]]}, {"site": "Au1", "mean": 2.24, "tensor": [[2.68, 0, 1.4], [0, 2.93, 0], [0.96, 0, 1.1]]}, {"site": "Au2", "mean": 0.53, "tensor": [[1.53, 0, -1.18], [0, -0.14, 0], [-0.57, 0, 0.19]]}, {"site": "O1", "mean": -2.15, "tensor": [[-1.52, 0, 0.08], [0, -3.35, 0], [0.06, 0, -1.57]]}, {"site": "O2", "mean": -1.9, "tensor": [[-3.0, 0, -0.23], [0, -1.02, 0], [-0.28, 0, -1.7]]}]}, "ground_state": {"method": "r²SCAN", "program": "dft", "energy_above_hull_meV_per_atom": 84, "magnetic_order": "none"}, "run_times": {"this_property": ["HSE06 single point (8 atoms, 45 k-points): 10 s on 16 vCPUs (Intel Xeon).", "HSE06 DFPT permittivity and Born charges with their ground state (8 atoms, 45 k-points, further k-points of its own for the field's response): 3.0 min on 16 vCPUs (AMD EPYC).", "Together these used 51 vCPU-minutes."]}}